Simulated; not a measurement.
{"formula": "YCuSeS", "space_group": "P3m1", "property": "phonon spectrum", "method": {"name": "harmonic phonons by finite displacements in r²SCAN", "program": "The DFT code for the forces and phonopy 4.13 for the interpolation, with our own scripts for the force constants and sums", "known_error": "In our tests of r²SCAN on insulators without moments, the highest optical frequency at Γ, without any longitudinal shift, was typically 1.3% from the measured one (91 crystals) and the entropy at 298 K 1.2% (62), with nine in ten within about 6 and 4%, but one soft polar mode was 30% too low."}, "notes": ["The force constants are from frozen waves at 8 distinct wavevectors, on a superlattice that is at least 12 Å across.", "The LO–TO splitting is from Born charges and ε∞ found by perturbation theory with r²SCAN.", "The optical frequencies at Γ are without the shift of the longitudinal modes.", "The sums over the modes are given whether or not the crystal survives to each temperature, and leave out anharmonicity and thermal expansion.", "An instability between the calculated wavevectors could be missed, as could a weak one to a uniform strain.", "The Debye temperature is that of a Debye spectrum with the same mean frequency, and can lie far from the usual one, which rests on the sound waves.", "The dispersion's lines are in the reciprocal axes of the conventional cell, and run from Γ up to the wave that doubles the primitive cell. A point with * is interpolated, which is least sure for the lowest branches, and can make a real mode imaginary. At ζ = 0 the longitudinal modes have their shift for that direction.", "The remaining notes are on the crystal's structure and ground state.", "r²SCAN puts Cu's and Ag's filled d levels too high, so such a compound's gap is typically 0.6 to 1.1 eV too narrow, and can close."], "structure": {"cell": {"a": 4.033, "c": 6.194}, "sites": [["Y", "1a", 0, 0, 0], ["Cu", "1b", "1/3", "2/3", 0.413], ["Se", "1c", "2/3", "1/3", 0.2867], ["S", "1b", "1/3", "2/3", 0.7812]], "relaxed_in": "r²SCAN", "starting_structure": "a calculated one, made by putting other elements into a structure from the Materials Project or the Crystallography Open Database and relaxing it with the learned potential PET-OMat"}, "values": {"has_imaginary_modes": false, "highest_frequency_cm-1": 345, "optical_frequencies_at_gamma_cm-1": [85, 85, 139, 164, 164, 190, 227, 227, 321], "highest_longitudinal_frequency_at_gamma_cm-1": 345, "frequencies_at_zone_boundary_cm-1": {"A": [38, 38, 85, 85, 103, 122, 164, 164, 192, 228, 228, 344], "L": [65, 73, 104, 104, 110, 144, 177, 195, 199, 230, 260, 314], "M": [67, 89, 94, 104, 113, 143, 176, 192, 206, 230, 260, 320]}, "dispersion_cm-1": {"(ζ, 0, 0)": {"ζ = 0": [0, 0, 0, 85, 87, 139, 164, 181, 190, 227, 283, 321], "ζ = 1/8*": [27, 32, 59, 86, 93, 140, 166, 179, 189, 228, 280, 322], "ζ = 1/4": [54, 55, 90, 91, 115, 146, 165, 172, 196, 229, 274, 322], "ζ = 3/8*": [65, 78, 93, 100, 120, 145, 175, 177, 203, 230, 266, 321], "ζ = 1/2": [67, 89, 94, 104, 113, 143, 176, 192, 206, 230, 260, 320]}, "(ζ, ζ, 0)": {"ζ = 0": [0, 0, 0, 85, 87, 139, 164, 181, 190, 227, 283, 321], "ζ = 1/6*": [53, 74, 89, 97, 117, 151, 160, 177, 195, 233, 270, 321], "ζ = 1/4": [64, 91, 93, 106, 127, 151, 177, 184, 196, 239, 259, 318], "ζ = 1/3*": [64, 91, 101, 101, 135, 164, 172, 189, 194, 243, 255, 316], "ζ = 1/2": [67, 89, 94, 104, 113, 143, 176, 192, 206, 230, 260, 320]}, "(0, 0, ζ)": {"ζ = 0": [0, 0, 0, 85, 85, 140, 164, 164, 204, 227, 227, 345], "ζ = 1/8*": [14, 14, 33, 85, 85, 139, 164, 164, 202, 227, 227, 344], "ζ = 1/4*": [27, 27, 64, 85, 85, 135, 164, 164, 199, 228, 228, 344], "ζ = 3/8*": [35, 35, 85, 85, 89, 129, 164, 164, 194, 228, 228, 344], "ζ = 1/2": [38, 38, 85, 85, 103, 122, 164, 164, 192, 228, 228, 344]}}, "density_of_states": {"bin_width_cm-1": 20, "percent_of_modes": [0, 1, 3, 10, 15, 10, 4, 7, 12, 11, 1, 7, 5, 4, 0, 5, 3, 0]}, "mean_frequency_cm-1": 162, "mean_frequency_by_element_cm-1": {"Y": 140, "Cu": 110, "Se": 154, "S": 245}, "debye_temperature_of_the_mean_frequency_K": 311, "widest_gap_cm-1": 30, "branch_groups": [{"branches": 9, "range_cm-1": [0, 206], "kinetic_energy_percent": {"Se": 33, "Cu": 33, "Y": 29}}, {"branches": 2, "range_cm-1": [227, 283], "kinetic_energy_percent": {"S": 81, "Y": 17}}, {"branches": 1, "range_cm-1": [313, 345], "kinetic_energy_percent": {"S": 87}}], "zero_point_energy_meV_per_atom": 30.2, "vibrational_free_energy_meV_per_atom": {"50 K": 30, "100 K": 25, "200 K": 5, "298 K": -26, "600 K": -164, "1000 K": -407}, "vibrational_entropy_J_per_K_mol_atoms": {"50 K": 4.0, "100 K": 12.4, "200 K": 25.8, "298 K": 34.9, "600 K": 51.8, "1000 K": 64.4}, "isochoric_heat_capacity_J_per_K_mol_atoms": {"50 K": 7.9, "100 K": 16.2, "200 K": 21.9, "298 K": 23.5, "600 K": 24.6, "1000 K": 24.8}, "isochoric_specific_heat_at_298_K_J_per_g_K": 0.356, "mean_on_site_force_constant_N_per_m": {"Y": 125, "Cu": 54, "Se": 121, "S": 123}, "rms_displacement_along_one_axis_at_298_K_Å": {"Y": 0.092, "Cu": 0.122, "Se": 0.088, "S": 0.092}, "rms_displacement_along_one_axis_at_0_K_Å": {"Y": 0.041, "Cu": 0.053, "Se": 0.041, "S": 0.051}, "rms_displacement_by_axis_at_298_K_Å": {"Y": {"c": 0.104, "perpendicular to c": 0.085}, "Cu": {"c": 0.108, "perpendicular to c": 0.129}, "Se": {"c": 0.091, "perpendicular to c": 0.086}, "S": {"c": 0.084, "perpendicular to c": 0.095}}}, "ground_state": {"method": "r²SCAN", "program": "dft", "energy_above_hull_meV_per_atom": 3, "magnetic_order": "none"}, "notes_on_the_results": {"notes": ["The zone's boundary is listed only where a wave doubles the cell. The softest mode there has 32% of its kinetic energy on Cu, 31% on Y and 28% on Se, and moves the atoms mostly perpendicular to c. Cu moves furthest."]}, "run_times": {"this_property": ["r²SCAN single point, 29 runs: from 10 s (4 atoms, 288 k-points) to 40 s (8 atoms, 144 k-points) on 4 vCPUs (AMD EPYC), summing to 13 min.", "r²SCAN single point, 28 runs (16 atoms, 72 k-points): 14 to 23 s each on 16 vCPUs (AMD EPYC), summing to 7.7 min.", "r²SCAN DFPT permittivity and Born charges with their ground state (4 atoms, 240 k-points, further k-points of its own for the field's response): 43 s on 4 vCPUs (AMD EPYC).", "phonopy, phonon spectrum and thermal properties from given force constants (4 atoms): 2 s on 4 vCPUs (AMD EPYC).", "phonopy, phonon density of states from given force constants (4 atoms): 2 s on 4 vCPUs (AMD EPYC).", "phonopy, phonon dispersion from given force constants (4 atoms): 2 s on 4 vCPUs (AMD EPYC).", "Together these used 3.0 vCPU-hours."]}}